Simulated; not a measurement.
{"formula": "NaH", "space_group": "Fm-3m", "property": "relaxed structure and ground state", "method": {"name": "BEEF-vdW", "program": "VASP 6.6.1", "in_general": "The crystal is relaxed with density functional theory in VASP, a plane-wave PAW code, using BEEF-vdW, a nonlocal van der Waals functional that was trained on molecules, solids and surfaces, with spin. DFT starts from a learned potential's guess (PET-MAD or PET-OMat) where that lies near the starting structure, and from the starting structure too where the guess goes far. A few collinear magnetic orders are tried wherever a moment survives, and the relaxation keeps the starting symmetry unless such an order lowers it. All this is at 0 K, for perfectly ordered crystals, without zero-point energy, spin–orbit coupling or a Hubbard U. VASP gives the energies, forces and stresses, and our own optimiser moves the atoms and the cell, with the stress corrected for the finite cutoff."}, "structure": {"cell": {"a": 4.848}, "sites": [["Na", "4a", 0, 0, 0], ["H", "4b", 0.5, 0.5, 0.5]], "relaxed_in": "BEEF-vdW", "starting_structure": "a measured one from the Crystallography Open Database", "before_relaxation": {"space_group": "Fm-3m", "cell": {"a": 4.88}, "sites": [["Na", "4a", 0, 0, 0], ["H", "4b", 0.5, 0.5, 0.5]]}}, "values": {"volume_Å3_per_atom": 14.24, "density_g_per_cm3": 1.4, "formation_energy_eV_per_atom": -0.234, "band_gap_eV": 4.09, "least_direct_gap_eV": 4.87, "magnetic_order": "none"}, "measured": ["Measured at an unlisted temperature: a = 4.880 Å (Wyckoff, Crystal Structures, volume 1, 1963; COD 9008680). The relaxed volume is 1.9% smaller."], "notes_on_the_results": {"notes": ["Relaxed NaH: space group Fm-3m, 2 atoms in the primitive cell, 14.24 Å³ per atom, 1.40 g/cm³", "Neighbours: Na has 6 H at 2.42 Å [NaH₆ octahedron]. H has 6 Na at 2.42 Å. The shortest Na–Na distance is 3.43 Å.", "Formation energy: −0.234 eV per atom, from bcc Na (space group Im-3m) and H₂ molecules.", "Magnetism: no moments survive from a start with parallel spins.", "Band gap (BEEF-vdW): 4.09 eV, indirect, from W to L. The least direct gap is 4.87 eV, at L."]}, "run_times": {"this_calculation": ["VASP, BEEF-vdW single point (2 atoms, 6×6×6 k-mesh, spin-polarised, light settings): 10 s on 16 vCPUs (Intel Xeon).", "The learned potential PET-OMat, finite-difference Hessian to precondition DFT's relaxation, 2 runs (2 atoms): 8 to 9 s each on 4 vCPUs (AMD EPYC).", "VASP, BEEF-vdW relaxation, 2 runs (2 atoms, 3 steps): 16 s (6×6×6 k-mesh) and 19 s (9×9×9 k-mesh) on 16 vCPUs (Intel Xeon).", "VASP, BEEF-vdW single point with band energies (2 atoms, 7×7×7 k-mesh, bands at 80 k-points): 15 s on 16 vCPUs (AMD EPYC).", "Together these used 17 vCPU-minutes."]}}